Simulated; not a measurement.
{"formula": "LaTeS", "space_group": "P4/nmm", "property": "band gap", "method": {"name": "HSE06, without phonons or spin–orbit coupling, but for the values that name the coupling", "program": "dft", "known_error": "In our tests HSE06 closed several narrow gaps, of up to 0.3 eV, and an optical one of 0.75 eV. A zero can also be false where the real crystal has a lower symmetry."}, "notes": ["The calculation keeps the crystal's symmetry, so it could miss a gap that needs orbitals or charges to order, or atoms to pair."], "values": {"band_gap_eV": 0.0, "band_gap_with_spin_orbit_eV": 0.0}, "structure": {"origin_choice": 2, "cell": {"a": 4.333, "c": 8.63}, "sites": [["La", "2c", 0.25, 0.25, 0.3023], ["Te", "2a", 0.75, 0.25, 0], ["S", "2c", 0.25, 0.25, 0.6334]], "relaxed_in": "r²SCAN+rVV10", "starting_structure": "a calculated one from the Alexandria database"}, "ground_state": {"method": "r²SCAN+rVV10", "program": "dft", "energy_above_hull_meV_per_atom": 64, "band_gap_eV": 0.0, "band_gap_with_spin_orbit_eV": 0.0, "magnetic_order": "none"}, "notes_on_the_results": {"notes": ["When HSE06 is made self-consistent with spin–orbit coupling, there is still no gap."]}, "run_times": {"this_property": ["HSE06 single point with band energies (6 atoms, 128 k-points, bands at 3 k-points): 34 s on 16 vCPUs (AMD EPYC).", "r²SCAN+SOC single point with band energies (6 atoms, 192 k-points, with a search for the band edges over many further k-points): 16 s on 16 vCPUs (AMD EPYC).", "HSE06+SOC single point (6 atoms, 128 k-points): 2.0 min on 16 vCPUs (AMD EPYC).", "r²SCAN single point, 2 runs (6 atoms): 5 s (64 k-points) and 10 s (512 k-points) on 4 vCPUs (AMD EPYC).", "r²SCAN single point with band energies (6 atoms, 294 k-points, bands at 144 k-points): 14 s on 4 vCPUs (Intel Xeon).", "Together these used 47 vCPU-minutes."]}}